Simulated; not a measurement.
{"formula": "Ni12GeSb3", "space_group": "P4/mmm", "property": "orbital make-up of the electronic states", "method": {"name": "r²SCAN, with Löwdin's projections of the states", "program": "our DFT code", "known_error": "In our tests on 61 crystals, our DFT code and VASP agreed within 0.05 eV on a centre and 1 point on a share nine times in ten, but another choice of orbitals often changes a share by 10 to 60% of itself, and typically moves a centre by 0.1 eV, or by 0.3 for an early metal's d and 0.7 for a metal's p."}, "notes": ["Our DFT code projects the states on free atoms' orbitals, made orthogonal by Löwdin's method, and our own script averages over energy, so counts and shares are approximate.", "A shell's centre is the mean energy of the middle 80% of its filled states, over all its element's atoms, and its marks are the means around their 10% and 90% points. Its count includes its share of the bonds, so a formally empty shell has one too.", "Energies are from the Fermi level, and states are counted down to −12 eV, or −17 for Ge 4s, Ge 4p, Sb 5s and Sb 5p. A shell may have gaps between its marks, so its centre is a mean and needn't be a level. Weight in a distant band can pull a mark far out, and the centre too.", "Densities of states are of both spins, and are converged to about 5%, except beside narrow peaks and in dips. Those at the Fermi level are averaged over about 0.1 eV, so beside a steep edge they take in its tail.", "The rest of the states lies in shells that aren't named, such as most elements' outer s, or in no orbital, as between the atoms. Most metals' empty p shells aren't projected on, so their neighbours' counts and shares take in part of that weight.", "These states are calculated without spin–orbit coupling, which would split Sb 5p."], "values": {"filled_shells": {"Ni 3d": {"electrons_per_atom": 8.9, "centre_eV": -2.11, "lower_mark_eV": -4.0, "upper_mark_eV": -0.8}, "Ge 4s": {"electrons_per_atom": 1.5, "centre_eV": -9.98, "lower_mark_eV": -11.7, "upper_mark_eV": -4.1}, "Ge 4p": {"electrons_per_atom": 3.1, "centre_eV": -5.01, "lower_mark_eV": -7.3, "upper_mark_eV": -2.5}, "Sb 5s": {"electrons_per_atom": 1.6, "centre_eV": -11.17, "lower_mark_eV": -12.9, "upper_mark_eV": -4.7}, "Sb 5p": {"electrons_per_atom": 3.5, "centre_eV": -5.58, "lower_mark_eV": -7.8, "upper_mark_eV": -2.6}}, "states_at_the_fermi_level_per_eV_per_atom": 0.77, "mean_states_per_eV_per_atom_in_ranges_from_the_fermi_level": {"−1.5 to 0 eV": 1.58, "−0.3 to 0 eV": 0.51, "0 to 0.3 eV": 0.85, "0 to 1.5 eV": 0.49}, "shares_at_the_fermi_level_percent": {"Ni 3d": 79, "Sb 5p": 14, "Ge 4p": 2, "the rest": 4}, "states_at_the_fermi_level_per_eV_per_atom_of_its_element": {"Ni 3d": 0.82, "Ge 4s": 0.021, "Ge 4p": 0.26, "Sb 5s": 0.019, "Sb 5p": 0.56}}, "structure": {"cell": {"a": 3.659, "c": 14.565}, "sites": [["Ni", "1a", 0, 0, 0], ["Ni", "1b", 0, 0, 0.5], ["Ni", "2g", 0, 0, 0.2448], ["Ni", "4i", 0, 0.5, 0.1164], ["Ni", "4i", 0, 0.5, 0.3724], ["Ge", "1c", 0.5, 0.5, 0], ["Sb", "1d", 0.5, 0.5, 0.5], ["Sb", "2h", 0.5, 0.5, 0.2441]], "relaxed_in": "r²SCAN", "starting_structure": "a calculated one from the Alexandria database"}, "ground_state": {"method": "r²SCAN", "program": "our DFT code", "energy_above_hull_meV_per_atom": 35, "magnetic_order": "none"}, "notes_on_the_results": {"notes": ["Within 1.5 eV of the Fermi level the density of states, per eV and atom and averaged over about 0.1 eV, is highest (3.99) at the lower end of that range. Within 1.5 eV of the Fermi level it is lowest (0.29) at the upper end of that range."]}, "run_times": {"this_property": ["Our DFT code, r²SCAN single point with density of states (16 atoms, 300 k-points, 1,620-point k-mesh for the density of states): 66 s on 16 vCPUs (Intel Xeon)."]}}